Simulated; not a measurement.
{"formula": "Pm5Re2O12", "space_group": "C2/m", "property": "magnetic ground state among collinear orders", "method": {"name": "r²SCAN", "program": "our DFT code", "known_error": "On insulators without a U in our tests, it told rightly whether a magnet has a net moment or is an antiferromagnet in 124 of 135, missed measured ordered moments by 0.4 μB on average, and gave an order to 9 of 22 that really have none. Its competing phases and elements may have used any of our builds. Put on one zero, their energies agreed within 0.13 meV per atom in nine of ten, but about one magnetic run in fifty ended in another state."}, "notes": ["The moments are spins alone, and a site's is that within a sphere whose radius is about 0.4 of its atom's shortest bond. That holds only a third to three quarters of a 4d or 5d ion's spin.", "A label such as O4 counts that element's sites, in the structure's order.", "The values with spin–orbit coupling rest on a further run, with no atom moved and the spins started along c. All the others leave it out. That run, and the one without it on the same k-points, are VASP's in r²SCAN, since our DFT code can't add it with our PAW files that hold 4f electrons in the core. VASP's hold them there too.", "Pm is calculated as trivalent, with its 4f electrons held in the core, so their moment and levels are left out. Its PAW file is pslibrary's, regenerated with an added f projector that was set by agreement with VASP.", "The ground state's values with spin–orbit coupling are our DFT code's without it, plus the changes that VASP finds in r²SCAN, since our DFT code can't add it with our PAW files that hold 4f electrons in the core.", "The magnetic orders were compared without spin–orbit coupling, which is strong on Re, and can change which is lowest."], "caution": "Some of these results are doubtful; see the notes after them.", "values": {"magnetic_order_without_4f_moments": "antiferromagnetic", "kind_of_order_is_decided_in_this_method": true, "net_moment_without_4f_moments_μB_per_formula_unit": 0.0, "site_moments_without_4f_moments_μB": {"Re": [0.52, -0.52], "O4": [0.07, -0.07]}, "with_spin_orbit": {"sizes_of_spin_moments_without_4f_moments_μB": {"Re": 0.52}}, "without_it_on_the_same_k_points": {"sizes_of_spin_moments_without_4f_moments_μB": {"Re": 0.55}}, "list_of_orders": [{"order": "the ground state's order (spins opposed in all of the Re–Re pairs at 2.42 Å, none at 3.29 Å, half at 6.40 Å and all at 7.76 Å)", "energy_meV_per_magnetic_atom": -4.7}, {"order": "spins opposed in all of the Re–Re pairs at 2.42 Å, none at 3.29 Å, half at 6.40 Å and none at 7.76 Å", "energy_meV_per_magnetic_atom": -4.5}, {"order": "spins opposed in none of the Re–Re pairs at 2.42 Å, none at 3.29 Å, all at 6.40 Å and none at 7.76 Å (0.2 μB on Re)", "energy_meV_per_magnetic_atom": -2.6}, {"order": "spins opposed in none of the Re–Re pairs at 2.42 Å, none at 3.29 Å, all at 6.40 Å and all at 7.76 Å (0.2 μB on Re)", "energy_meV_per_magnetic_atom": -2.4}, {"order": "parallel spins (0.2 μB on Re)", "energy_meV_per_magnetic_atom": 0}]}, "structure": {"cell": {"a": 12.776, "b": 5.723, "c": 7.745, "beta": 107.86}, "sites": [["Pm", "2a", 0, 0, 0], ["Pm", "4i", 0.3063, 0, 0.1439], ["Pm", "4i", 0.3134, 0, 0.6703], ["Re", "4h", 0, 0.215, 0.5], ["O", "4i", 0.0007, 0, 0.7002], ["O", "4i", 0.4989, 0, 0.3324], ["O", "8j", 0.1553, 0.2519, 0.0767], ["O", "8j", 0.1598, 0.2484, 0.5791]], "relaxed_in": "r²SCAN", "starting_structure": "a calculated one from the Alexandria database"}, "ground_state": {"method": "r²SCAN", "program": "our DFT code", "energy_above_hull_meV_per_atom": 15}, "notes_on_the_results": {"notes": ["By their coarse meshes of k-points, the list's energies can be several meV off.", "Spins are opposed in all of the Re–Re pairs at 2.46 Å and in none at 3.26 Å. The spins form (1 1 −1) layers 1.9 to 2.6 Å apart, two up and two down.", "This is the lowest state found from 14 collinear starts. The list's distances and energies, per Re, are from rougher runs with fewer k-points, on the structure relaxed from parallel spins. With the two compared states relaxed and with the full k-points, this state lies 12.7 meV per Re below parallel spins. The list leaves out further states, from −0.9 up.", "The ground state's band edges weren't searched for again with spin–orbit coupling, so its gap with that may be too wide.", "Without a U, the gap in r²SCAN of a compound with moments on an open d shell can be several times too narrow."]}}